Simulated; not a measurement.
{"formula": "NaBe2InF8", "space_group": "C2/m", "property": "spin–orbit splittings at the band edges", "method": {"name": "r²SCAN with spin–orbit coupling", "program": "dft", "known_error": "In our tests on 11 semiconductors with no atom heavier than tellurium, r²SCAN's split-off energies were typically 5% under the measured ones (in Carrier and Wei, arXiv:cond-mat/0403409), while its gaps are usually too narrow, and its spin splittings have had only one test against measurement (Sakano et al., arXiv:1205.3005)."}, "notes": ["The bands, and so the gap, were made self-consistent with spin–orbit coupling, with no atom moved.", "The crystal has an inversion, which with time reversal keeps every level twofold, so no band's spins are split.", "Coordinates of k are in the reciprocal axes of the conventional cell.", "The remaining notes are on the crystal's structure and ground state.", "The gap of a halide in r²SCAN is typically 25 to 35% too narrow, by our tests."], "structure": {"cell": {"a": 8.006, "b": 5.399, "c": 7.144, "beta": 90.18}, "sites": [["Na", "2a", 0, 0, 0], ["Be", "4i", 0.3604, 0, 0.2667], ["In", "2c", 0, 0, 0.5], ["F", "4i", 0.2545, 0, 0.4533], ["F", "4i", 0.2622, 0, 0.0932], ["F", "8j", 0.0258, 0.2602, 0.715]], "relaxed_in": "r²SCAN", "starting_structure": "a calculated one from the Alexandria database"}, "values": {"r²SCAN_gap_without_the_coupling_eV": 5.4, "r²SCAN_gap_with_the_coupling_eV": 5.41, "valence_top_at": "zone-boundary point k = (0, 0, 0.5)", "conduction_bottom_at": "Γ", "valence_spin_splitting_meV": 0, "valence_spin_splitting_coefficient_α_eV_Å": 0, "conduction_spin_splitting_meV": 0, "conduction_spin_splitting_coefficient_α_eV_Å": 0}, "ground_state": {"method": "r²SCAN", "program": "dft", "energy_above_hull_meV_per_atom": 36, "magnetic_order": "none"}, "notes_on_the_results": {"notes": ["Without the coupling, neither edge is a threefold level that lies clear of the other bands, so no split-off energy is given."]}, "run_times": {"this_property": ["r²SCAN+SOC single point with band energies (12 atoms, 60 k-points, with a search for the band edges over many further k-points): 9 s on 16 vCPUs (Intel Xeon)."]}}